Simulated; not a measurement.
{"formula": "ScMoO4Cl", "space_group": "C2/m", "property": "electric field gradients and quadrupole couplings", "method": {"name": "r²SCAN", "program": "dft", "known_error": "In our tests on 74 crystals, 83 quadrupole couplings of various elements lay typically 10% from the measured ones, and within 25% four times in five, though small ones can be far off."}, "notes": ["The gradients are for atoms at rest. Vzz is the tensor's principal value of largest size. A coupling is the size of eQVzz/h, for the isotope's tabulated quadrupole moment Q (Stone, IAEA, INDC(NDS)-0833, 2021). A site's number counts its element's sites in the structure's order.", "The remaining notes are on the crystal's structure and ground state.", "In a wide-gap oxide of Ti, V, Nb, Ta, Mo or W, the gap in r²SCAN is typically 0 to 15% below the measured edge of absorption, by our tests."], "values": {"sites": {"Sc": {"Vzz_1e21_V_per_m2": -1.95, "asymmetry": 0.28, "isotope": "45Sc", "quadrupole_coupling_size_MHz": 10.4, "highest_NQR_line_MHz": 2.21}, "Mo": {"Vzz_1e21_V_per_m2": 1.37, "asymmetry": 0.61, "isotope": "95Mo", "quadrupole_coupling_size_MHz": 0.731, "highest_NQR_line_MHz": 0.206}, "O1": {"Vzz_1e21_V_per_m2": 2.74, "asymmetry": 0.23, "isotope": "17O", "quadrupole_coupling_size_MHz": 1.7, "highest_NQR_line_MHz": 0.504}, "O2": {"Vzz_1e21_V_per_m2": 2.78, "asymmetry": 0.13, "isotope": "17O", "quadrupole_coupling_size_MHz": 1.72, "highest_NQR_line_MHz": 0.515}, "O3": {"Vzz_1e21_V_per_m2": 2.84, "asymmetry": 0.14, "isotope": "17O", "quadrupole_coupling_size_MHz": 1.76, "highest_NQR_line_MHz": 0.525}, "Cl": {"Vzz_1e21_V_per_m2": -5.48, "asymmetry": 0.5, "Vzz_axis": "along b", "isotope": "35Cl", "quadrupole_coupling_size_MHz": 10.8, "highest_NQR_line_MHz": 5.64}}}, "structure": {"cell": {"a": 9.37, "b": 6.986, "c": 9.348, "beta": 120.01}, "sites": [["Sc", "4i", 0.1805, 0, 0.2179], ["Mo", "4i", 0.3696, 0, 0.6764], ["O", "4i", 0.2276, 0, 0.462], ["O", "4i", 0.4286, 0, 0.2938], ["O", "8j", 0.1627, 0.2949, 0.2343], ["Cl", "4i", 0.1314, 0, 0.9268]], "relaxed_in": "r²SCAN", "starting_structure": "a calculated one from the Alexandria database"}, "ground_state": {"method": "r²SCAN", "program": "dft", "energy_above_hull_meV_per_atom": 0, "magnetic_order": "none"}, "notes_on_the_results": {"notes": ["By Löwdin's projections, Cl's p orbital along the axis of Vzz holds 1.90 electrons, and the two across it 1.80 each on average. These counts move charge from anions to cations, so they compare only between sites with like neighbours, and to about 0.03 electron. In our tests an imbalance of under 0.2 electron followed the gradient poorly."]}, "run_times": {"this_property": ["r²SCAN single point with electric field gradients (14 atoms, 189 k-points): 10 s on 16 vCPUs (Intel Xeon).", "r²SCAN single point (14 atoms, 189 k-points): 12 s on 16 vCPUs (Intel Xeon).", "Together these used 5.9 vCPU-minutes."]}}